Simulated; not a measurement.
{"material": "amorphous SiO₂/largely crystalline HfO₂ with an oxide layer of 50% Li and 50% Sr", "family": "dipole layers between amorphous silica and largely crystalline hafnia", "design": {"dopant": "Sr", "codopant": "Li", "share": 50}, "added_cations_1e14_per_cm2": {"Li": 3.63, "Sr": 3.63}, "method": "Learned potentials made this structure. NEP89 quenched the two films, and PET-MAD relaxed them, and then, with every mass set to 25 u, melted the middle of the stack at 5000 K, held it at 3200 K for 4.5 ps, cooled it to 1400 K in 9 ps and then to 100 K, and relaxed it. r²SCAN at 500 eV (PAW, Γ point, dipole correction) then relaxed it for up to 12 steps, towards 0.12 eV/Å. Atoms tagged 0 stayed where the potentials put them, and those tagged 2 moved as one body. The undoped stacks' and crystalline oxides' values were calculated beforehand in the DFT code, with the same PAW files. A threshold shift is the vacuum step of a blank, which is the same stack with a layer of HfO₂, less this stack's.", "check_against_measurements": "This method missed its check: for six elements, differences between mean shifts were 0.32 V off, where 0.25 was allowed and predicting no change gives 0.44. That supports a large change's direction, and not its size. The other quantities are unchecked. No measured shift was compared for Li. Measured with Sr alone, in other stacks: the most negative of five caps of unknown dose (Kirsch et al., Applied Physics Letters, 2008), whose shifts were 0.25 to 0.6 V in size (Sivasubramani et al., VLSI Symposium 2007).", "limits": "There is no silicon channel, gate metal or fixed charge, and the layer was put at the interface by hand. The potentials have no explicit long-range electrostatics. PET-MAD's energies favour large dipoles more than r²SCAN's do, so it probably exaggerates differences between layers. The slab's free faces can set its gap. The melt's height is fixed by an assumed volume for each oxide, which the added thickness mostly repeats.", "note": "This is one small glass. Its step scatters from glass to glass by 0.6 to 1.2 V, depending on the layer, so only the mean of many is a prediction. A state's shares are as the DFT code divides it among the atoms, and another division would give other shares.", "zero_of_the_shifts": "The blank only adds HfO₂ to HfO₂, which should shift nothing, yet its vacuum step lies 0.26 ± 0.05 V from that of the stack with no layer, for an unknown cause. So the zero of these shifts is unsure by about that much, and those from the blank were mostly more negative than the measured ones.", "threshold_shift_of_all_cells_V": {"mean": -0.884, "standard_error": 0.082, "cells": 128, "mean_from_the_stack_with_no_layer": -0.619}, "r2SCAN": {"vacuum_step_hafnia_less_silica_eV": -0.724, "slab_gap_eV": 4.349, "highest_filled_state_shares": {"O": 0.94, "Si": 0.0, "Hf": 0.05, "Li": 0.0, "Sr": 0.0}, "lowest_empty_state_shares": {"O": 0.4, "Si": 0.0, "Hf": 0.6, "Li": 0.0, "Sr": 0.0}, "threshold_shift_V": -0.447, "largest_force_left_eV_per_angstrom": 0.084, "dopants": {"Li": {"effective_coordination_number": 2.91, "oxygen_bond_angstrom": 1.947, "share_of_its_oxygens_on_Si": 0.79, "share_of_its_oxygens_on_Hf": 0.36}, "Sr": {"effective_coordination_number": 5.65, "oxygen_bond_angstrom": 2.521, "share_of_its_oxygens_on_Si": 0.45, "share_of_its_oxygens_on_Hf": 0.64}}, "Si_O_Si_bridges": 43, "oxygens_on_one_Si": 11, "O_O_bonds": 0}, "structure_from_the_learned_potentials": {"cell_angstrom": [10.5, 10.5, 28.0], "elements": "O O O O O Si Si O O O O O O O Si O O Si O O O Si Si Si Si O O Si O O O Si O Si O O O O O O O Si O O O Si O Si O O Si Si O O Si O Si O O Si Si O O O Si O Si O O Si O Si Hf Hf Hf Hf Hf O O O O Hf O O Hf O Hf Hf Hf O O O O Hf O Hf O O O O O O O O O O O O O O O Hf Hf O Hf O Hf O O O Hf O Hf O O O O Hf O Hf O Hf Hf Hf O O O O O O O O O Hf Li Sr Li O Li O O Sr O Sr O Sr Li O", "tags": "11101111001111100001111010001011000001101101100001000001001011000110000121212121212221212211122211122221221121121221221211112211111121221221221111111111111111", "positions_angstrom": [[3.839, 8.073, 13.984], [2.524, 10.033, 10.437], [1.231, 4.707, 13.668], [6.349, 4.383, 5.709], [6.877, 9.008, 9.165], [4.709, 6.871, 13.35], [2.765, 4.294, 13.659], [4.906, 7.106, 11.724], [3.03, 7.819, 6.061], [0.044, 4.913, 8.44], [0.148, 0.352, 9.832], [8.076, 2.194, 11.992], [7.98, 0.509, 9.906], [6.786, 5.346, 11.893], [2.228, 8.104, 14.462], [4.617, 9.996, 6.23], [5.6, 1.878, 5.715], [1.66, 4.864, 8.496], [2.139, 3.711, 7.464], [3.926, 5.492, 13.666], [7.446, 7.821, 11.286], [7.175, 5.441, 13.528], [2.548, 9.84, 8.745], [7.954, 4.515, 5.973], [6.365, 6.673, 10.995], [3.749, 8.804, 8.41], [10.024, 2.492, 7.395], [2.183, 3.877, 5.843], [6.636, 2.783, 9.808], [4.959, 3.397, 7.789], [2.003, 9.53, 15.259], [7.94, 2.03, 10.393], [3.728, 3.622, 5.413], [8.817, 10.15, 6.11], [9.662, 0.844, 5.378], [1.021, 2.878, 5.247], [1.15, 9.013, 8.408], [6.759, 4.291, 14.563], [6.328, 6.493, 9.364], [2.187, 6.271, 7.901], [3.124, 3.509, 12.25], [2.889, 3.206, 10.706], [5.723, 0.973, 8.188], [9.354, 8.701, 9.99], [2.586, 0.72, 8.024], [6.803, 7.678, 8.26], [1.872, 5.429, 5.434], [10.202, 9.527, 8.892], [5.679, 7.827, 7.091], [1.614, 2.205, 10.525], [5.149, 3.364, 6.161], [10.038, 2.383, 5.767], [9.385, 9.998, 7.611], [8.171, 4.303, 7.589], [5.798, 0.552, 6.606], [4.13, 2.463, 10.023], [9.48, 3.697, 8.337], [8.848, 3.365, 5.227], [1.2, 0.532, 12.466], [4.233, 8.568, 6.896], [7.849, 9.378, 10.482], [9.168, 3.054, 9.797], [7.244, 10.468, 6.226], [8.555, 5.945, 5.457], [9.135, 7.288, 6.176], [2.316, 4.547, 9.936], [5.346, 2.354, 8.952], [8.223, 7.359, 7.535], [0.26, 7.228, 6.354], [1.817, 6.752, 6.389], [8.934, 8.699, 5.375], [1.355, 0.623, 10.881], [0.96, 1.395, 22.337], [5.091, 4.907, 18.686], [3.554, 3.146, 21.252], [10.078, 8.371, 18.592], [8.802, 6.645, 21.228], [3.782, 3.214, 19.081], [2.438, 4.894, 20.956], [6.232, 3.423, 18.141], [7.683, 4.896, 20.944], [2.72, 3.01, 16.945], [4.925, 3.15, 22.725], [7.367, 10.14, 22.762], [6.219, 1.394, 22.348], [6.916, 0.925, 18.117], [3.555, 6.647, 21.249], [7.856, 10.223, 16.893], [8.8, 10.145, 21.228], [2.111, 3.143, 22.773], [9.262, 5.057, 16.742], [6.205, 6.758, 14.025], [6.119, 6.571, 18.411], [6.22, 4.895, 22.345], [10.169, 3.145, 22.704], [0.964, 4.893, 22.338], [9.818, 2.023, 14.053], [1.714, 1.754, 18.254], [1.421, 4.55, 17.373], [4.964, 1.402, 20.766], [4.965, 8.396, 20.765], [7.368, 6.645, 22.759], [2.11, 6.646, 22.765], [4.016, 10.219, 19.002], [7.684, 8.395, 20.941], [10.211, 1.399, 20.747], [4.11, 1.427, 17.009], [1.842, 6.879, 15.471], [10.212, 8.399, 20.749], [8.747, 5.807, 13.594], [1.005, 9.805, 18.211], [6.221, 8.393, 22.343], [0.718, 0.594, 14.426], [7.368, 3.146, 22.761], [0.963, 8.396, 22.336], [3.659, 6.594, 19.121], [3.553, 10.148, 21.248], [4.924, 10.148, 22.72], [9.043, 10.119, 19.128], [2.109, 10.146, 22.769], [2.616, 10.389, 17.208], [8.987, 6.626, 19.11], [5.21, 1.627, 18.656], [6.3, 8.919, 17.222], [10.17, 6.646, 22.703], [4.924, 6.647, 22.725], [9.443, 3.13, 18.952], [4.98, 8.304, 18.546], [0.911, 6.825, 18.383], [2.541, 6.436, 17.333], [3.994, 4.957, 16.96], [10.165, 5.024, 18.458], [8.801, 3.146, 21.229], [10.339, 1.255, 18.603], [2.436, 1.398, 20.954], [10.212, 4.894, 20.751], [8.031, 9.915, 12.069], [2.439, 8.399, 20.955], [4.962, 4.9, 20.766], [7.257, 0.656, 15.18], [10.168, 10.151, 22.702], [7.683, 1.395, 20.95], [9.642, 9.902, 14.253], [8.3, 0.753, 13.526], [0.335, 5.388, 15.268], [7.956, 2.993, 16.45], [2.793, 8.6, 11.804], [3.432, 8.361, 17.223], [1.347, 1.91, 8.224], [9.063, 8.543, 16.902], [1.452, 8.085, 13.062], [9.91, 3.822, 12.432], [9.465, 1.073, 16.855], [7.533, 6.764, 16.522], [1.794, 1.424, 15.874], [9.565, 7.993, 12.722], [4.91, 4.367, 15.16], [3.209, 3.443, 14.952]]}, "structure_after_r2SCAN": {"cell_angstrom": [10.5, 10.5, 28.0], "elements": "O O O O O Si Si O O O O O O O Si O O Si O O O Si Si Si Si O O Si O O O Si O Si O O O O O O O Si O O O Si O Si O O Si Si O O Si O Si O O Si Si O O O Si O Si O O Si O Si Hf Hf Hf Hf Hf O O O O Hf O O Hf O Hf Hf Hf O O O O Hf O Hf O O O O O O O O O O O O O O O Hf Hf O Hf O Hf O O O Hf O Hf O O O O Hf O Hf O Hf Hf Hf O O O O O O O O O Hf Li Sr Li O Li O O Sr O Sr O Sr Li O", "tags": "11101111001111100001111010001011000001101101100001000001001011000110000121212121212221212211122211122221221121121221221211112211111121221221221111111111111111", "positions_angstrom": [[3.992, 8.11, 13.754], [2.502, 10.018, 10.453], [1.522, 4.494, 13.551], [6.349, 4.383, 5.709], [6.858, 9.017, 9.148], [4.872, 6.877, 13.205], [3.084, 4.216, 13.508], [4.993, 7.043, 11.57], [3.03, 7.819, 6.061], [0.044, 4.913, 8.44], [0.186, 0.406, 9.753], [8.102, 2.27, 11.937], [7.994, 0.526, 9.881], [6.916, 5.286, 11.739], [2.378, 8.031, 14.228], [4.617, 9.996, 6.23], [5.6, 1.878, 5.715], [1.66, 4.864, 8.496], [2.139, 3.711, 7.464], [4.124, 5.507, 13.585], [7.518, 7.772, 11.19], [7.377, 5.477, 13.328], [2.545, 9.848, 8.757], [7.954, 4.515, 5.973], [6.454, 6.618, 10.889], [3.749, 8.804, 8.41], [10.024, 2.492, 7.395], [2.183, 3.877, 5.843], [6.594, 2.781, 9.816], [4.959, 3.397, 7.789], [2.081, 9.423, 15.043], [7.929, 2.049, 10.359], [3.728, 3.622, 5.413], [8.817, 10.15, 6.11], [9.662, 0.844, 5.378], [1.021, 2.878, 5.247], [1.15, 9.013, 8.408], [7.107, 4.332, 14.41], [6.367, 6.444, 9.273], [2.187, 6.271, 7.901], [3.51, 3.551, 12.079], [2.917, 3.128, 10.679], [5.723, 0.973, 8.188], [9.37, 8.74, 10.004], [2.568, 0.718, 8.018], [6.803, 7.678, 8.26], [1.872, 5.429, 5.434], [10.202, 9.527, 8.892], [5.679, 7.827, 7.091], [1.624, 2.146, 10.836], [5.149, 3.364, 6.161], [10.038, 2.383, 5.767], [9.385, 9.998, 7.611], [8.171, 4.303, 7.589], [5.798, 0.552, 6.606], [4.041, 2.313, 9.899], [9.48, 3.697, 8.337], [8.848, 3.365, 5.227], [0.866, 0.228, 12.467], [4.233, 8.568, 6.896], [7.834, 9.376, 10.457], [9.172, 3.046, 9.774], [7.244, 10.468, 6.226], [8.555, 5.945, 5.457], [9.135, 7.288, 6.176], [2.259, 4.451, 9.934], [5.326, 2.338, 8.936], [8.223, 7.359, 7.535], [0.26, 7.228, 6.354], [1.817, 6.752, 6.389], [8.934, 8.699, 5.375], [1.287, 0.536, 10.966], [1.52, 1.283, 21.948], [5.632, 4.805, 18.31], [4.115, 3.034, 20.864], [10.606, 8.255, 18.225], [9.363, 6.533, 20.84], [4.318, 3.094, 18.692], [2.998, 4.782, 20.568], [6.76, 3.299, 17.81], [8.243, 4.784, 20.556], [3.24, 2.899, 16.669], [5.485, 3.038, 22.337], [7.928, 10.028, 22.374], [6.78, 1.282, 21.96], [7.495, 0.79, 17.734], [4.116, 6.535, 20.861], [8.317, 10.07, 16.403], [9.361, 10.033, 20.839], [2.672, 3.031, 22.385], [9.806, 4.942, 16.398], [6.386, 6.77, 13.829], [6.643, 6.47, 18.024], [6.78, 4.783, 21.957], [10.73, 3.033, 22.315], [1.524, 4.781, 21.95], [9.901, 2.028, 13.951], [2.238, 1.611, 17.934], [1.929, 4.445, 17.044], [5.525, 1.29, 20.378], [5.525, 8.284, 20.377], [7.929, 6.533, 22.371], [2.67, 6.534, 22.377], [4.568, 10.092, 18.623], [8.244, 8.283, 20.553], [10.772, 1.287, 20.359], [4.608, 1.295, 16.651], [2.132, 6.789, 15.247], [10.773, 8.287, 20.36], [8.93, 5.91, 13.351], [1.538, 9.699, 17.902], [6.781, 8.281, 21.955], [0.68, 0.568, 14.588], [7.928, 3.034, 22.373], [1.524, 8.284, 21.948], [4.205, 6.513, 18.742], [4.113, 10.036, 20.86], [5.484, 10.036, 22.332], [9.59, 10.012, 18.751], [2.669, 10.034, 22.381], [3.099, 10.286, 16.835], [9.511, 6.513, 18.728], [5.772, 1.487, 18.261], [6.807, 8.794, 16.775], [10.731, 6.534, 22.315], [5.484, 6.535, 22.337], [9.971, 2.993, 18.556], [5.491, 8.201, 18.14], [1.452, 6.705, 18.101], [3.039, 6.336, 17.002], [4.488, 4.864, 16.629], [10.701, 4.915, 18.119], [9.361, 3.034, 20.84], [10.869, 1.119, 18.266], [2.997, 1.286, 20.565], [10.772, 4.782, 20.362], [7.92, 9.909, 12.028], [2.999, 8.287, 20.567], [5.523, 4.788, 20.378], [7.368, 0.826, 15.028], [10.728, 10.039, 22.314], [8.244, 1.283, 20.562], [9.474, 9.868, 14.331], [8.341, 0.807, 13.38], [0.83, 5.239, 15.162], [8.464, 2.905, 16.157], [2.965, 8.485, 11.641], [3.934, 8.261, 16.82], [1.168, 1.729, 8.288], [9.58, 8.412, 16.56], [1.598, 7.905, 12.841], [10.081, 3.836, 12.362], [10.085, 0.898, 16.412], [8.086, 6.618, 16.161], [2.227, 1.354, 15.543], [9.704, 8.109, 12.608], [5.289, 4.316, 14.92], [3.666, 3.323, 14.701]]}, "run_times": ["melt and quench of 2 cells with the learned potential PET-MAD, 64 runs (158 atoms): 2,682 to 5,552 s each on 4 vCPUs (AMD EPYC, Intel Xeon).", "r²SCAN relaxation, 128 runs (158 atoms): 75 to 1,528 s each on 16 vCPUs (AMD EPYC, Intel Xeon).", "HSE06 single point, 4 runs (158 atoms): 374 to 922 s each on 16 vCPUs (AMD EPYC, Intel Xeon)."]}